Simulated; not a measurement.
{"formula": "Sc4PdZnGa2", "space_group": "R-3m", "property": "relaxed structure and formation energy", "method": {"name": "r²SCAN", "program": "dft", "known_error": "On alloys and other crystals with few anions or none in our tests, it missed measured formation enthalpies by 0.05 eV per atom and volumes by 1.5% on average. Its competing phases and elements may have used any of our builds. Put on one zero, their energies agreed within 0.13 meV per atom in nine of ten, but about one magnetic run in fifty ended in another state."}, "notes": ["A learned potential took the relaxation's first steps, and DFT finished it. No distortion of lower symmetry was looked for, except any that an order of spins or orbitals brings, so the crystal may be unstable against one.", "The hull is built from a list of measured and predicted phases of these elements, in the same method. Most of those were relaxed by a learned potential and then loosely by DFT, which in a few left the potential's cell as it was.", "In our tests the cohesive energies of 22 transition metals missed by 0.4 eV per atom on average, and a compound carries its elements' errors in proportion.", "The states at the Fermi level are averaged over about 0.1 eV.", "A label such as Sc1 counts that element's sites, in the structure's order.", "Our list of phases has no other structure of this formula, so none was compared."], "values": {"formation_energy_eV_per_atom": -0.675, "energy_above_hull_meV_per_atom": 9, "cohesive_energy_eV_per_atom": 4.1, "band_gap_eV": 0.0, "states_at_fermi_level_per_eV_per_atom": 0.45, "unenhanced_sommerfeld_coefficient_mJ_per_K2_per_mol_of_atoms": 1.05, "density_g_per_cm3": 5.52, "volume_Å3_per_atom": 18.45, "magnetic_order": "none", "dimensions_of_bonding": 3, "is_polar": false, "nearest_neighbours_Å": {"Sc–Pd": 2.85, "Sc–Ga": 2.86, "Sc–Zn": 2.89}, "neighbours": {"Sc1": "1 Pd at 2.85 Å, 4 Ga (3 at 2.86 and 1 at 2.88 Å), 3 Zn at 2.89 Å and 6 Sc (3 at 3.33 and 3 at 3.36 Å)", "Sc2": "3 Pd at 2.88 Å, 4 Ga (1 at 2.89 and 3 at 2.90 Å), 1 Zn at 2.90 Å and 6 Sc (3 at 3.30 and 3 at 3.33 Å)", "Pd": "8 Sc (2 at 2.85 and 6 at 2.88 Å) and 6 Ga at 3.35 Å", "Zn": "8 Sc (6 at 2.89 and 2 at 2.90 Å) and 6 Ga at 3.31 Å", "Ga": "8 Sc at 2.86 to 2.90 Å, 3 Zn at 3.31 Å and 3 Pd at 3.35 Å"}, "lowest_mixture_of_other_formulas": [{"formula": "Sc3Ga2", "space_group": "I4/mcm", "share_of_atoms": 0.417, "formation_energy_eV_per_atom": -0.643, "structure_is_from": "the Materials Project"}, {"formula": "ScZnGa", "space_group": "P6_3mc", "share_of_atoms": 0.25, "formation_energy_eV_per_atom": -0.617, "structure_is_from": "our own calculations"}, {"formula": "Sc5Pd4Zn", "space_group": "P4/mmm", "share_of_atoms": 0.208, "formation_energy_eV_per_atom": -0.807, "structure_is_from": "Alexandria"}, {"formula": "Sc3Pd2Zn", "space_group": "P4/mmm", "share_of_atoms": 0.125, "formation_energy_eV_per_atom": -0.746, "structure_is_from": "OQMD"}], "energy_above_that_mixture_meV_per_atom": 9}, "structure": {"cell": {"a": 4.711, "c": 23.033}, "sites": [["Sc", "6c", 0, 0, 0.1237], ["Sc", "6c", 0, 0, 0.374], ["Pd", "3a", 0, 0, 0], ["Zn", "3b", 0, 0, 0.5], ["Ga", "6c", 0, 0, 0.2486]], "relaxed_in": "r²SCAN", "before_relaxation": {"source": "a calculated one from the Alexandria database", "space_group": "R-3m", "cell": {"a": 4.734, "c": 23.144}, "sites": [["Sc", "6c", 0, 0, 0.1239], ["Sc", "6c", 0, 0, 0.3742], ["Pd", "3a", 0, 0, 0], ["Zn", "3b", 0, 0, 0.5], ["Ga", "6c", 0, 0, 0.2487]]}}, "notes_on_the_results": {"notes": ["The formation energy is relative to hcp Sc (ferromagnetic in r²SCAN, unlike the real metal; the moments lower that metal by about 40 meV per Sc atom), fcc Pd (ferromagnetic in r²SCAN, unlike the real metal; the moments lower that metal by about 10 meV per Pd atom), hcp Zn and α-Ga.", "No lower state came from starting with parallel spins."]}, "run_times": {"relaxation_and_ground_state": ["The learned potential PET-MAD, first guess at the structure, which DFT may not use (8 atoms): 17 s on 4 vCPUs (AMD EPYC).", "r²SCAN single point, 5 runs (8 atoms): from 7 s (256 k-points, light settings) to 16 s (784 k-points) on 4 vCPUs (AMD EPYC), summing to 55 s.", "r²SCAN relaxation (8 atoms, 256 k-points, 5 steps): 15 s on 4 vCPUs (AMD EPYC).", "r²SCAN single point with band energies (8 atoms, 338 k-points, bands at 154 k-points): 10 s on 16 vCPUs (AMD EPYC).", "Together these used 8.5 vCPU-minutes."]}}